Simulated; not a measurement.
{"formula": "NH4Y(C2O4)(SO4)·H2O", "space_group": "P2_1/c", "property": "band gap", "method": {"name": "HSE06, without phonons or spin–orbit coupling, but for the values that name the coupling", "program": "dft", "known_error": "In our tests on crystals other than halides to which it gave 4 to 6 eV, HSE06 missed 14 measured band gaps by 0.4 eV on average, nearly always too narrow, and 28 edges of absorption by as much, either way."}, "structure": {"cell": {"a": 6.527, "b": 8.508, "c": 14.567, "beta": 113.03}, "sites": [["N", "4e", 0.0379, 0.156, 0.3061], ["H", "4e", 0.0403, 0.0309, 0.9253], ["H", "4e", 0.0349, 0.5932, 0.258], ["H", "4e", 0.0838, 0.6884, 0.1685], ["H", "4e", 0.1139, 0.2489, 0.7896], ["H", "4e", 0.1524, 0.086, 0.3586], ["H", "4e", 0.2771, 0.0277, 0.9242], ["Y", "4e", 0.3309, 0.244, 0.5875], ["C", "4e", 0.365, 0.531, 0.7334], ["C", "4e", 0.4138, 0.036, 0.7793], ["S", "4e", 0.2671, 0.6669, 0.0268], ["O", "4e", 0.0522, 0.7384, 0.963], ["O", "4e", 0.1844, 0.0832, 0.9528], ["O", "4e", 0.2155, 0.0523, 0.1711], ["O", "4e", 0.2558, 0.0051, 0.5062], ["O", "4e", 0.266, 0.1262, 0.7236], ["O", "4e", 0.3134, 0.6939, 0.1329], ["O", "4e", 0.3499, 0.6076, 0.8038], ["O", "4e", 0.3968, 0.5528, 0.3452], ["O", "4e", 0.4461, 0.7392, 1.0032]], "relaxed_in": "r²SCAN+rVV10", "starting_structure": "a calculated one from the Materials Project"}, "values": {"band_gap_eV": 5.23, "gap_type": "direct", "valence_top_at": "Γ", "conduction_bottom_at": "Γ", "least_direct_gap_eV": 5.23, "band_gap_with_spin_orbit_eV": 5.23}, "ground_state": {"method": "r²SCAN+rVV10", "program": "dft", "energy_above_hull_meV_per_atom": 12, "band_gap_eV": 3.91, "magnetic_order": "none"}, "notes_on_the_results": {"notes": ["Spin–orbit coupling doesn't change the gap in r²SCAN on this structure, and so is taken not to change HSE06's."]}, "run_times": {"this_property": ["HSE06 single point with band energies (80 atoms, 8 k-points, bands at 5 k-points): 35 s on 32 vCPUs (AMD EPYC).", "r²SCAN single point, 2 runs (80 atoms): 9 s (18 k-points) and 20 s (48 k-points) on 16 vCPUs (AMD EPYC).", "r²SCAN single point with band energies, 2 runs (80 atoms, 18 k-points): 13 s (bands at 5 k-points) and 25 s (bands at 42 k-points) on 16 vCPUs (AMD EPYC).", "r²SCAN+SOC single point with band energies (80 atoms, 18 k-points, with a search for the band edges over many further k-points): 50 s on 16 vCPUs (AMD EPYC).", "Together these used 50 vCPU-minutes.", "Of these, the runs added for a study of the band edges with spin–orbit coupling (methods run: r²SCAN, r²SCAN+SOC) used 31 vCPU-minutes.", "A calculation may also rest on runs that weren't added for it."]}}